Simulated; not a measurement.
{"formula": "La2Ir2O7", "space_group": "Fd-3m", "property": "surface energy and work function", "of": {"face": "(1 0 0)", "termination": "half a plane of La2Ir2, with O at 0.83 Å beneath it as cut"}, "method": {"name": "r²SCAN on a slab", "program": "dft"}, "notes": ["The cut leaves half of one plane on each side, and a face that ends in a whole plane can have very different values.", "The cut breaks 14.5 La–O (2.27 to 2.59 Å) and 10.9 Ir–O (2.03 Å) bonds per nm², for the two new faces together.", "The slab is bare and stoichiometric. A learned potential (PET-OMat) chose its cut and starting positions, from which r²SCAN relaxed it.", "The values leave out spin–orbit coupling.", "The remaining notes are on the crystal's structure and ground state.", "Without a U, r²SCAN can turn an insulating oxide or halide with moments into a metal.", "r²SCAN can give a metal moments that are too large, or that the real one lacks, and can choose the wrong order."], "caution": "Some of these results are doubtful; see the notes after them.", "structure": {"origin_choice": 2, "cell": {"a": 10.495}, "sites": [["La", "16c", 0, 0, 0], ["Ir", "16d", 0.5, 0.5, 0.5], ["O", "8a", 0.125, 0.125, 0.125], ["O", "48f", 0.4214, 0.125, 0.125]], "relaxed_in": "r²SCAN", "starting_structure": "a calculated one from the Alexandria database", "slab": {"atoms": 44, "thickness_A": 10.5, "surface_cell": {"a": 7.42, "b": 7.42, "gamma": 90.0}}}, "values": {"surface_energy_J_per_m2": null, "work_function_eV": null}, "ground_state": {"method": "r²SCAN", "program": "dft", "energy_above_hull_meV_per_atom": 22, "magnetic_order": "antiferromagnetic", "kind_of_order_is_decided_in_this_method": false}, "notes_on_the_results": {"notes": ["The slab, or the cell that it's set against, may not have kept the crystal's state of spins and orbitals. So its figures are unreliable, and none is given as a value.", "The remaining notes are on the crystal's structure and ground state.", "The magnetic order is undecided, since the lowest states are too close to rank with confidence.", "The moments vanish in a run with spin–orbit coupling, so the magnetic order that is given may exist only without it."], "on_the_method": {"known_error": "None applies, since it gives no value."}}, "run_times": {"this_property": ["The learned potential PET-OMat, first guess at the structure, which DFT may not use (44 atoms): 24 s on 4 vCPUs (AMD EPYC).", "The learned potential PET-OMat, screening and relaxations of candidate slabs, 4 runs: from 88 s (at most 96 atoms, 1 face) to 6.0 min (at most 157 atoms, 2 faces) on 16 vCPUs (AMD EPYC), summing to 14 min.", "r²SCAN relaxation in a fixed cell, 2 runs (88 atoms, spin-polarised, cell with vacuum): 10 s (15 k-points, 6 steps) and 19 s (20 k-points, 7 steps) on one H100 GPU.", "r²SCAN relaxation in a fixed cell (44 atoms, 25 k-points, spin-polarised, cell with vacuum, 9 steps): 6.7 min on 16 vCPUs (Intel Xeon).", "r²SCAN single point, 4 runs (spin-polarised): from 1.9 min (44 atoms, 432 k-points) to 35 min (88 atoms, 48 k-points, cell with vacuum) on 16 vCPUs, summing to 48 min.", "r²SCAN single point, 2 runs (44 atoms, spin-polarised): 7 s (448 k-points) and 11 s (440 k-points) on one H100 GPU.", "Together these used 18 vCPU-hours and 46 s of an H100.", "These runs were for 3 cuts of its faces together."]}}